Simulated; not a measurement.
{"formula": "Cd", "space_group": "P6_3/mmc", "property": "relaxed structure and ground state", "method": {"name": "optB88-vdW", "program": "VASP 6.6.1", "in_general": "The crystal is relaxed with density functional theory in VASP, a plane-wave PAW code, using optB88-vdW, a nonlocal van der Waals functional, with spin. DFT starts from a learned potential's guess (PET-MAD or PET-OMat) where that lies near the starting structure, and from the starting structure too where the guess goes far. A few collinear magnetic orders are tried wherever a moment survives, and the relaxation keeps the starting symmetry unless such an order lowers it. All this is at 0 K, for perfectly ordered crystals, without zero-point energy, spin–orbit coupling or a Hubbard U. VASP gives the energies, forces and stresses, and our own optimiser moves the atoms and the cell, with the stress corrected for the finite cutoff."}, "structure": {"cell": {"a": 3, "c": 5.795}, "sites": [["Cd", "2c", "1/3", "2/3", 0.25]], "relaxed_in": "optB88-vdW", "starting_structure": "a measured one from the Crystallography Open Database", "before_relaxation": {"space_group": "P6_3/mmc", "cell": {"a": 2.979, "c": 5.618}, "sites": [["Cd", "2c", "1/3", "2/3", 0.25]]}}, "values": {"volume_Å3_per_atom": 22.59, "density_g_per_cm3": 8.26, "formation_energy_eV_per_atom": 0.0, "band_gap_eV": 0.0, "magnetic_order": "none"}, "measured": ["Measured at an unlisted temperature: a = 2.979 Å and c = 5.618 Å (Wyckoff, Crystal Structures, volume 1, 1963; COD 9008490). The relaxed volume is 4.6% larger."], "notes_on_the_results": {"notes": ["Relaxed Cd: space group P6_3/mmc, 2 atoms in the primitive cell, 22.59 Å³ per atom, 8.26 g/cm³", "Neighbours: Cd has 12 Cd (6 at 3.00 and 6 at 3.38 Å) [anticuboctahedron].", "Formation energy: 0.000 eV per atom, from hcp Cd (space group P6_3/mmc).", "Magnetism: no moments. No lower state came from starting with parallel spins.", "Band gap (optB88-vdW): none, so it is a metal. The density of states at the Fermi level, averaged over about 0.1 eV, is 0.26 per eV per atom."]}, "run_times": {"this_calculation": ["VASP, optB88-vdW single point, 3 runs (2 atoms, light settings): from 13 s (1,183 k-points) to 20 s (1,183 k-points, spin-polarised) on 16 vCPUs, summing to 47 s.", "The learned potential PET-OMat, finite-difference Hessian to precondition DFT's relaxation, 2 runs (2 atoms): 7 to 8 s each on 4 vCPUs (Intel Xeon).", "VASP, optB88-vdW relaxation, 2 runs (2 atoms): 3.4 min (3,000 k-points, 7 steps) and 6.8 min (1,372 k-points, 8 steps) on 16 vCPUs (AMD EPYC).", "VASP, optB88-vdW single point with band energies (2 atoms, 1,183 k-points, bands at 196 k-points): 34 s on 16 vCPUs (AMD EPYC).", "Together these used 3.1 vCPU-hours."]}}